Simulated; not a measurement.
{"formula": "Rb3La2AcSe6", "space_group": "C2/m", "property": "refractive index and optical absorption", "method": {"name": "r²SCAN+rVV10 by independent particles, moved to HSE06's gap, without excitons, local fields, phonons or spin–orbit coupling", "program": "dft", "known_error": "In our tests on 54 crystals with direct gaps over 1.2 eV, it missed the refractive index measured below the gap by 3% on average, while Abbe numbers were about a quarter too high, and absorption near the edge was often only half the measured."}, "notes": ["r²SCAN+rVV10 misplaces the f levels of La, so the transitions from or to them are unreliable.", "The onsets share the error of HSE06's gap. In our tests on 150 semiconductors to which it gave 1 to 4 eV, HSE06 missed the measured gap by 0.3 eV on average, and was up to about 1 eV too narrow in ionic ones.", "Coordinates of k are in the reciprocal axes of the conventional cell.", "The remaining notes are on the crystal's structure and ground state.", "The gap in r²SCAN+rVV10 is typically 20 to 30% too narrow, by our tests.", "With spin–orbit coupling a gap in r²SCAN+rVV10 is usually too narrow, so it needn't be nearer the real one than the gap without."], "caution": "Some of these results are doubtful; see the notes after them.", "values": {"refractive_index_at_long_wavelengths": 2.2, "electronic_permittivity": 4.84, "refractive_index_at_589_nm": 2.33, "refractive_index_at_589_nm_by_polarisation": {"perpendicular to the ab plane": 2.23, "along b": 2.38, "along a": 2.38}, "birefringence_at_long_wavelengths": 0.11, "birefringence_at_589_nm": 0.144, "abbe_number": 12, "onset_of_direct_absorption_at_1_per_μm_eV": 3.39, "onset_above_band_gap_eV": 0.3, "onset_of_direct_absorption_at_10_per_μm_eV": 3.51, "direct_absorption_at_589_nm_per_μm": 0, "efficiency_of_an_ideal_solar_cell_0.5_μm_thick_by_direct_absorption_percent": 1.6}, "structure": {"cell": {"a": 7.771, "b": 13.461, "c": 8.305, "beta": 108.19}, "sites": [["Rb", "2a", 0, 0, 0], ["Rb", "4g", 0, 0.3343, 0], ["La", "4h", 0, 0.1667, 0.5], ["Ac", "2d", 0, 0.5, 0.5], ["Se", "4i", 0.2284, 0, 0.7068], ["Se", "8j", 0.2393, 0.3297, 0.7069]], "relaxed_in": "r²SCAN+rVV10", "starting_structure": "a calculated one from the Alexandria database"}, "ground_state": {"method": "r²SCAN+rVV10", "program": "dft", "energy_above_hull_meV_per_atom": 2, "magnetic_order": "none"}, "notes_on_the_results": {"notes": ["Every transition is moved up by 0.47 eV, which makes the least direct gap 3.29 eV, as in HSE06. The band gap in HSE06 is 3.09 eV, and without phonons nothing is absorbed between the two.", "The transition across r²SCAN+rVV10's least direct gap, at the zone-boundary point k = (0.5, 0.5, −0.5), is forbidden or nearly so: its Kane energy 2|p|²/m is under 0.01 eV. The first transition at that point whose mean Kane energy is 1 eV or more lies 0.12 eV higher.", "The polarisations' onsets lie close together: their spread, from where one reaches 1 per μm to where all do, is 0.05 eV.", "Up to 10 eV, the mean ε₂, smoothed by 0.1 eV, has peaks of 5.2 at 4.1 eV, 5.8 at 4.6 eV, 4.9 at 5.4 eV and 7.5 at 6.6 eV.", "Sunlight (AM1.5G) offers 1.4 mA/cm² above the band gap of 3.09 eV, of which a film 500 nm thick on a mirror, with no reflection at its front, absorbs 0.6 by direct transitions. With only the radiative loss of a perfect absorber with that gap, a film's efficiency would be 1.6%.", "Spin–orbit coupling, which is left out, narrows the least direct gap by 0.07 eV, and may move the onsets by as much."]}, "run_times": {"this_property": ["HSE06 single point with band energies (12 atoms, 3×3×3 k-mesh, bands at 6 k-points): 28 s on 32 vCPUs (Intel Xeon).", "r²SCAN+rVV10 single point with independent-particle optics, 2 runs (12 atoms, 45 k-points): 1.9 min (1 k-point for the optics, 65 empty bands) and 34 min (107 empty bands, k·p interpolation between the k-points) on 4 vCPUs (Intel Xeon).", "Together these used 2.6 vCPU-hours."]}}